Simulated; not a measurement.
{"formula": "MgIn2Se4", "space_group": "Fd-3m", "property": "orbital make-up of the electronic states", "method": {"name": "r²SCAN+rVV10, with Löwdin's projections of the states", "program": "our DFT code", "known_error": "In our tests on 61 crystals, our DFT code and VASP agreed within 0.05 eV on a centre and 1 point on a share nine times in ten, but another choice of orbitals often changes a share by 10 to 60% of itself, and typically moves a centre by 0.1 eV, or by 0.3 for an early metal's d and 0.7 for a metal's p."}, "notes": ["Our DFT code projects the states on free atoms' orbitals, made orthogonal by Löwdin's method, and our own script averages over energy, so counts and shares are approximate.", "A shell's centre is the mean energy of the middle 80% of its filled states, over all its element's atoms, and its marks are the means around their 10% and 90% points. Its count includes its share of the bonds, so a formally empty shell has one too.", "Energies are from the valence-band top, and states are counted down to −17 eV. A shell may have gaps between its marks, so its centre is a mean and needn't be a level. Weight in a distant band can pull a mark far out, and the centre too.", "The shares of the highest filled and the lowest empty state are means over any states that are degenerate with them. Those within 0.3 eV can differ, since a flatter band nearby can outweigh that state.", "The rest of the states lies in shells that aren't named, such as most elements' outer s, or in no orbital, as between the atoms. Most metals' empty p shells aren't projected on, so their neighbours' counts and shares take in part of that weight.", "These states are calculated without spin–orbit coupling, which would split In 5p and Se 4p.", "The remaining notes are on the crystal's structure and ground state.", "The gap in r²SCAN+rVV10 is typically 20 to 30% too narrow, by our tests."], "caution": "The crystal's structure or ground state is in some doubt; see the notes after the results.", "values": {"filled_shells": {"In 5s": {"electrons_per_atom": 1.0, "centre_eV": -5.57, "lower_mark_eV": -11.5, "upper_mark_eV": -3.6}, "In 5p": {"electrons_per_atom": 1.6, "centre_eV": null, "lower_mark_eV": null, "upper_mark_eV": -1.2}, "Se 4p": {"electrons_per_atom": 4.8, "centre_eV": -1.89, "lower_mark_eV": -4.6, "upper_mark_eV": -0.3}}, "shares_within_0.3_eV_of_the_valence_band_top_percent": {"Se 4p": 97, "In 5p": 1, "the rest": 2}, "shares_within_0.3_eV_of_the_conduction_band_bottom_percent": {"In 5s": 44, "Se 4p": 36, "In 5p": 1, "the rest": 19}, "shares_of_the_highest_filled_state_percent": {"Se 4p": 98, "the rest": 2}, "shares_of_the_lowest_empty_state_percent": {"In 5s": 44, "Se 4p": 30, "the rest": 26}}, "structure": {"origin_choice": 2, "cell": {"a": 11.287}, "sites": [["Mg", "8a", 0.125, 0.125, 0.125], ["In", "16d", 0.5, 0.5, 0.5], ["Se", "32e", 0.257, 0.257, 0.257]], "relaxed_in": "r²SCAN+rVV10", "starting_structure": "a calculated one from the Alexandria database"}, "ground_state": {"method": "r²SCAN+rVV10", "program": "our DFT code", "energy_above_hull_meV_per_atom": 10, "magnetic_order": "none"}, "notes_on_the_results": {"notes": ["Part of In 5p lies far down, among the s bands, which pull its lower mark down to −12.5 eV, and can pull its centre too, which comes out at −5.39 eV, so neither is given as a value.", "The remaining notes are on the crystal's structure and ground state.", "The crystal lies 10 meV per atom above another structure of this formula, one from the Materials Project in space group P-1."]}, "run_times": {"this_property": ["Our DFT code, r²SCAN+rVV10 single point with density of states (14 atoms, 4×4×4 k-mesh, 9×9×9 k-mesh for the density of states): 22 s on 16 vCPUs (Intel Xeon)."]}}